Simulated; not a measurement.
{"formula": "TlCdCrF6", "space_group": "Imma", "property": "effective masses", "method": {"name": "r²SCAN+U without spin–orbit coupling or phonons, as the bare bands' conductivity masses, averaged over each edge's carriers at 300 K", "program": "The DFT code and BoltzTraP2 26.3.1"}, "notes": ["A carrier's mass is the harmonic mean over directions.", "The distance to the next band is the least at one k-point, among the states within 0.1 eV of the edge.", "The moments are held in their order, which a real crystal may have lost at 300 K. Another order, even of nearly the same energy, can halve or double a heavy mass.", "Values are capped at 50 mₑ. A heavier mass is only rough, and the interpolation's noise can make it far too light.", "These masses can depend strongly on the U, and with the same U two codes differed by a quarter in one of our tests. Real carriers in such a crystal may hop as small polarons, which are left out.", "Coordinates of k are in the reciprocal axes of the conventional cell.", "The remaining notes are on the crystal's structure and ground state.", "In our tests on five chlorides and bromides, the gap in r²SCAN with a U was up to 1.5 eV too narrow. We have tested no fluoride, whose gap may be several eV too narrow.", "r²SCAN+U can choose the wrong magnetic order, or give one to a crystal that really has none."], "caution": "Some of these results are doubtful; see the notes after them.", "values": {"electron_mass_mₑ": 2.3, "electron_masses_by_direction_mₑ": {"along a": 0.78, "along c": "over 50", "along b": "over 50"}, "electron_density_of_states_mass_mₑ": 6.3, "effective_density_of_conduction_states_at_300_K_per_cm3": 4e+20, "conduction_bottom_at": "Γ", "distance_to_the_next_conduction_band_of_its_spin_eV": 0.35, "hole_mass_mₑ": 7.1, "hole_masses_by_direction_mₑ": {"along c": 5.7, "along b": 6.4, "along a": 11}, "hole_density_of_states_mass_mₑ": 7.9, "effective_density_of_valence_states_at_300_K_per_cm3": 5.6e+20, "valence_top_at": "zone-boundary point k = (0.5, 0, 0.5)", "distance_to_the_next_valence_band_of_its_spin_eV": 0.27}, "structure": {"cell": {"a": 7.352, "b": 7.453, "c": 10.123}, "sites": [["Tl", "4e", 0, 0.25, 0.5993], ["Cd", "4a", 0, 0, 0], ["Cr", "4c", 0.25, 0.25, 0.25], ["F", "4e", 0, 0.25, 0.2033], ["F", "4e", 0, 0.25, 0.8942], ["F", "16j", 0.2299, 0.0704, 0.3821]], "relaxed_in": "r²SCAN+U (U = 1 eV on Cr)", "starting_structure": "a calculated one from the Alexandria database"}, "ground_state": {"method": "r²SCAN+U", "program": "dft", "energy_above_hull_meV_per_atom": 29, "magnetic_order": "antiferromagnetic"}, "notes_on_the_results": {"notes": ["Electrons, whose edge lies at Γ: 0.78 mₑ along a, 63 along c and 68 along b, with a harmonic mean of 2.29. Their density-of-states mass, with all bands and valleys, is 6.32 mₑ. At the edge's own wavevector, the next band of its spin lies 0.57 eV higher. Among the states within 0.1 eV of the edge, that vertical distance falls to about 0.35 eV.", "HSE06 puts a band edge in another valley, so the masses may differ from these."], "on_the_method": {"known_error": "We have no test on magnets or on bands as narrow as its holes', whose masses depend strongly on the functional and the U, and whose real carriers often hop as small polarons."}}, "run_times": {"this_property": ["r²SCAN+U single point with band energies, 5 runs (18 atoms, 5×5×5 k-mesh, spin-polarised): from 36 s (bands at 57 k-points) to 65 s (bands at 291 k-points) on 16 vCPUs (Intel Xeon), summing to 4.4 min.", "BoltzTraP2, band interpolation and Boltzmann transport (18 atoms, 10 bands, 571 irreducible k-points): 10 s on 4 vCPUs (AMD EPYC).", "Together these used 71 vCPU-minutes."]}}